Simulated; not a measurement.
{"step": "ZrBr4* → ZrBr3* + Br*", "face": "ZrSi₂(021)", "about": "Part of a network of reactions for the thermal atomic layer deposition of ZrSi2 on itself. The slab was cut from the crystal at rev-vdW-DF2's lattice (a = 3.698, b = 14.789, c = 3.674 Å), and is 8.9 Å thick, with its lowest 56% of atoms held and Si outermost. In rev-vdW-DF2 it had the lowest surface energy, by only 2.8%, of 36 endings of 9 low-index faces that aren't polar, each in its smallest cell, at chemical potentials midway between those of the film's equilibria with its two neighbouring solids. In rev-vdW-DF2's tests of this slab with Cl, CO and an adatom, a finer k-mesh than the energies' moved an energy of adsorption by up to 0.02 eV (1.3%), a wider cell (where the site was the same) by 0.03 eV (2.3%), and more held layers by 0.10 eV (7.1%), where the percentages are of those energies' mean size. By rev-vdW-DF2's static energies this ending would take up more Si even at the film's Si-poor limit, so a lone fragment here binds to a face that would probably be partly covered.", "method": "Plane-wave PAW DFT in our DFT code. rev-vdW-DF2 made the structures and vibrations, from starts that learned potentials proposed, and r²SCAN+rVV10, optB88-vdW and RPBE are single points on those structures. optB88-vdW is close kin to rev-vdW-DF2, so their agreement shows little, and RPBE has no dispersion, so it binds large fragments too weakly. A star marks what is adsorbed. Each fragment is alone in its cell on a clean face, where a film that grows is crowded and rough. Energies are electronic, with no zero-point energy unless they say so. The slab is Zr18Si36, with its lowest 30 atoms held, in a cell of 0.92 nm² by 27.5 Å, with a dipole correction. Its k-mesh is 2×2 shifted for structures and 3×3 for energies, which are extrapolated from a Gaussian smearing of 0.2 eV. Each energy had a search for lower electronic states. rev-vdW-DF2's also tested for a magnet, and the other methods have spin only where it found one. Wavenumbers are with the slab held still, so by the reduced mass the stretch of a bond to one of its atoms is too low, by up to about half where that atom is much the lighter. Reactants and products are each at their lowest found, and apart, from runs that aren't among those timed here. For a metal complex that any cycle doses, a whole silane, H2, O2, O3 and N2O, that is only among the forms in which it lands from the gas. Free molecules and solids were relaxed in rev-vdW-DF2 too, in cells and meshes of their own, and each method has one cutoff for them and the slab. Atoms count as bonded within 1.22 times the sum of their covalent radii plus 0.1 Å, and hollows of different stacking aren't told apart.", "search": "The learned potential PET-MAD began 18 scans and 40 guesses with the bonds half made, and refined the lowest, which it also tried at 24 other places. Another learned potential climbed from 32 copies of the lowest tops. DFT tried 4 of the lowest paths, and a lower one may exist. Moves between sites and conformers are taken to be faster than the step. One calculator jumped between all these structures, which is the likely cause of any warning on its trajectory's energy.", "known_errors": ["Against 15 barriers of small molecules on Ru, Rh, Ir and NiAl, derived from measurements (three are those of functionals that match molecular beams, one of them RPBE), the mean absolute error was 0.41 eV (46% of the mean size) in rev-vdW-DF2, 0.50 (55%) in r²SCAN+rVV10, 0.35 (39%) in optB88-vdW and 0.16 (18%) in RPBE. On average rev-vdW-DF2 put the 7 from the gas 0.56 eV (77%) too low, the 5 splittings on the surface 0.29 eV (31%) too low and the 3 recombinations 0.28 eV (22%) too high. In rev-vdW-DF2, 29 differences between them of over 0.2 eV (0.87 on average) were 58% off, and 86% had the right sign. So rev-vdW-DF2 missed our pass mark (0.2 eV and 25%, with differences under 50% off and 85% right in sign). RPBE met it. Trends between faces are barely tested. No measured case had a halogen, a precursor or a large ligand, or was on Mo or a silicide.", "In all 26 whole reactions that were checked against tabulated enthalpies (of metal halides, carbonyls and RuO₄), all four methods put the way from the gaseous precursor to the film too far uphill, by a mean 1.6 to 1.9 eV a molecule (47% to 57% of the mean size). Their spread doesn't show this error, and how it's shared among the steps is unknown.", "A random 162 steps were searched again on PET-MAD alone, about three times as hard and from another seed. In rev-vdW-DF2 its top was over 0.1 eV lower (about 14% of a typical barrier) in 24, and that much higher in 11. Only 10 of the lower ones were converged saddles that lead to the products, and those were at most 0.5 eV lower.", "As a test of the program alone, VASP made r²SCAN+rVV10 single points on the same structures for 1099 steps of smaller fragments without spin. Its barriers differed from our DFT code's by a mean 0.004 eV (0.6% of their mean size), and by at most 0.03."], "outcome": "The top is a saddle that was converged on DFT's forces, with a negative curvature along its mode. DFT relaxations from its two sides gave the structures before and after it. Those could stop at 0.05 eV/Å, so either may be a shelf and no true minimum.", "top_above_the_reactants_eV": {"rev-vdW-DF2": 0.31, "r²SCAN+rVV10": 0.23, "optB88-vdW": 0.29, "RPBE": 0.18, "range": "0.13 eV, 51% of their mean size (0.08 eV without RPBE)"}, "top_above_the_free_molecule_eV": {"rev-vdW-DF2": -1.44, "r²SCAN+rVV10": -1.5, "optB88-vdW": -1.42, "RPBE": 0.13, "range": "1.63 eV, 145% of their mean size (0.08 eV without RPBE)", "signs": "differ, but only by RPBE's"}, "reaction_energy_eV": {"rev-vdW-DF2": -0.87, "r²SCAN+rVV10": -0.97, "optB88-vdW": -0.78, "RPBE": -0.75, "range": "0.22 eV, 26% of their mean size (0.19 eV without RPBE)", "signs": "agree"}, "rates": {"about": "By transition-state theory, at kT/h over the highest in free energy of the top and the two sides, with no tunnelling, diffusion or count of equivalent paths. Where two fragments meet, a constant is per site, and is to be multiplied by both coverages. The adsorbate's atoms vibrate harmonically on a rigid slab, with imaginary modes and those under 50 cm⁻¹ raised to that, which understates the entropy of what is loosely bound.", "°C": [200, 300, 400], "forward": {"rev-vdW-DF2_zero_point_change_to_the_top_eV": -0.01, "rev-vdW-DF2_prefactor_over_the_top_at_300_°C_per_s": "3.2e+12", "log10_rate_constant_per_s": {"rev-vdW-DF2": [9.3, 9.9, 10.3], "r²SCAN+rVV10": [10.1, 10.5, 10.8], "optB88-vdW": [9.5, 10.1, 10.4], "RPBE": [10.7, 11.0, 11.2], "range": [1.4, 1.1, 0.9], "range_without_RPBE": [0.8, 0.6, 0.5]}}, "backward": {"rev-vdW-DF2_zero_point_change_to_the_top_eV": -0.01, "rev-vdW-DF2_prefactor_over_the_top_at_300_°C_per_s": "2.9e+12", "log10_rate_constant_per_s": {"rev-vdW-DF2": [-0.1, 2.1, 3.7], "r²SCAN+rVV10": [-0.3, 2.0, 3.5], "optB88-vdW": [1.1, 3.1, 4.5], "RPBE": [2.7, 4.4, 5.6], "range": [3.0, 2.4, 2.1], "range_without_RPBE": [1.4, 1.1, 1.0]}}, "from_the_gas": {"about": "Of an ideal gas that is trapped at every collision, and then either leaves or takes this step, on 15 sites a nm².", "collisions_per_site_and_s_at_10_Pa": [4000.0, 3600.0, 3300.0], "log10_chance_per_collision": {"rev-vdW-DF2": [0.0, 0.0, 0.0], "r²SCAN+rVV10": [0.0, 0.0, 0.0], "optB88-vdW": [0.0, 0.0, 0.0], "RPBE": [-7.2, -6.8, -6.4], "range": [7.2, 6.8, 6.4], "range_without_RPBE": [0.0, 0.0, 0.0]}}}, "in_rev-vdW-DF2": {"apart": {"ZrBr4*": "Zr to 2 Si and 3 Zr; Br to 1 Zr (×3)", "ZrBr3*": "Zr to 3 Si and 3 Zr; Br to 1 Zr (×3)", "Br*": "Br to 1 Si and 1 Zr"}, "along_the_path": {"before": {"eV_against_the_top_on_the_structures_mesh": -0.34, "parting_Zr1–Br2_Å": 2.63, "bonded": "Zr to 2 Si and 3 Zr; Br to 1 Zr (×3)"}, "top": {"eV_against_the_top_on_the_structures_mesh": 0.0, "parting_Zr1–Br2_Å": 3.45, "bonded": "Zr to 3 Si and 3 Zr; Br to 1 Si; Br to 1 Zr (×2)"}, "after": {"eV_against_the_top_on_the_structures_mesh": -0.62, "parting_Zr1–Br2_Å": 4.41, "bonded": "Zr to 3 Si and 3 Zr; Br to 1 Si and 1 Zr; Br to 1 Zr (×3)"}}, "at_the_top": {"bonds_to_the_slab_Å": {"Zr1–Si(s)": [2.7, 2.78, 3.36], "Zr1–Zr(s)": [3.68, 3.71, 3.78], "Br2–Si(s)": [2.36], "Br3–Zr(s)": [2.88], "Br4–Zr(s)": [2.82]}, "own_bonds_Å": {"Zr1–Br3": 2.66, "Zr1–Br4": 2.66, "Zr1–Br5": 2.52}, "bader_charge_e": -0.47, "bader_charges_e": {"Zr1": 1.79, "Br2": -0.58, "Br3": -0.59, "Br4": -0.57, "Br5": -0.52}, "work_function_eV": {"clean": 4.95, "with_it": 5.39}, "d_band_centre_of_the_bonded_atoms_when_clean_eV": 1.3, "largest_move_of_a_slab_atom_Å": 0.21, "wavenumbers_cm-1": "38i 18 41 48 54 71 78 90 103 107 136 158 189 201 265", "structure_Å": "Zr1 0.00 0.00 1.43; Br2 3.36 -0.49 2.01; Br3 -0.47 2.57 1.95; Br4 -2.59 -0.34 1.92; Br5 0.44 -1.09 3.66; Si(s) -0.19 0.17 -1.92; Zr(s) 2.14 -1.39 -1.35; Zr(s) -2.84 -0.29 -0.89; Zr(s) -0.76 2.77 -0.92; Si(s) 1.58 1.21 -0.51; Si(s) -0.47 -1.86 -0.47; Si(s) 4.59 -0.86 0.03"}}, "run_times": ["a search for a fragment's poses with the learned potential PET-MAD (59 atoms): 761 s on 16 vCPUs (Intel Xeon).", "a search for a step's saddles with the learned potential PET-MAD (59 atoms): 763 s on 16 vCPUs (AMD EPYC).", "rev-vdW-DF2 search for a saddle and its ends in our DFT code, with the learned potential PET-MAD choosing the steps, 2 runs (59 atoms): 582 to 915 s each on 16 vCPUs (Intel Xeon).", "rev-vdW-DF2 relaxation of a slab in our DFT code (54 atoms): 18 s on 16 vCPUs (AMD EPYC).", "rev-vdW-DF2 single point on a slab in our DFT code, with a search for lower electronic states, 3 runs (54 to 59 atoms): 10 to 330 s each on 16 vCPUs (AMD EPYC, Intel Xeon).", "r²SCAN+rVV10 single point on a slab in our DFT code, with a search for lower electronic states, 2 runs (54 to 59 atoms): 110 to 227 s each on 16 vCPUs (Intel Xeon).", "optB88-vdW single point on a slab in our DFT code, with a search for lower electronic states, 2 runs (54 to 59 atoms): 55 to 75 s each on 16 vCPUs (Intel Xeon).", "RPBE single point on a slab in our DFT code, with a search for lower electronic states, 2 runs (54 to 59 atoms): 19 to 42 s each on 16 vCPUs (Intel Xeon).", "searches for saddles and their ends with a learned potential, and not DFT (59 atoms): 25 s on one shared H100.", "rev-vdW-DF2 force constants of an adsorbate by finite differences in our DFT code (59 atoms): 179 s on 16 vCPUs (AMD EPYC)."]}